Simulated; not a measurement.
{"fragment": "MoI4", "formula": "MoI4", "covered_by": "Cl*, 10 in the cell, or 7.4 a nm²", "face": "Mo₃Si(110)", "about": "Part of a network of reactions for the thermal atomic layer deposition of Mo3Si on itself. The slab was cut from the crystal at rev-vdW-DF2's lattice (a = 4.891 Å), and is 6.7 Å thick, with its lowest 44% of atoms held and Si outermost. In rev-vdW-DF2 it had the lowest surface energy of 15 endings of 5 low-index faces that aren't polar, each in its smallest cell, at chemical potentials midway between those of the film's equilibria with its two neighbouring solids. In rev-vdW-DF2's tests of this slab with Cl, CO and an adatom, a finer k-mesh than the energies' moved an energy of adsorption by up to 0.008 eV (0.5%), a wider cell (where the site was the same) by 0.005 eV (0.3%), and more held layers by 0.05 eV (3.1%), where the percentages are of those energies' mean size.", "method": "Plane-wave PAW DFT in our DFT code. rev-vdW-DF2 made the structures and vibrations, from starts that learned potentials proposed, and r²SCAN+rVV10, optB88-vdW and RPBE are single points on those structures. optB88-vdW is close kin to rev-vdW-DF2, so their agreement shows little. RPBE has no dispersion, so it binds large fragments too weakly, to the slab and to each other. A star marks what is adsorbed. Energies are electronic, with no zero-point energy unless they say so. PET-MAD ran with D3 dispersion. The slab is Mo48Si24, with its lowest 32 atoms held, in a cell of 1.35 nm² by 27.5 Å, with a dipole correction. Its k-mesh is 2×2 shifted for structures and 3×3 shifted for energies, which are extrapolated from a Gaussian smearing of 0.2 eV. Each energy had a search for lower electronic states. rev-vdW-DF2's also tested for a magnet, and the other methods have spin only where it found one. In a bond or a structure the slab's atoms are marked (s) and the layer's (l), and z is from the slab's highest atom under the layer alone. Atoms count as bonded within 1.22 times the sum of their covalent radii plus 0.1 Å, and hollows of different stacking aren't told apart. Wavenumbers are with the slab held still, so by the reduced mass the stretch of a bond to one of its atoms is too low, by up to about half where that atom is much the lighter. The layer is held still too, so the stretch of a heavy atom's bond to one of its light atoms can be several times too low. The layer's copies are spectators, and whatever the equation names is added to them. Every structure has that same count, which stay whole on the slab but are arranged anew, and its energy is taken against the layer alone, as its own search arranged it, which needn't be the lowest way. What is added can squeeze the spectators into the rest of a small cell, which can cost more than on a wide face at this coverage. Only a metal atom that is added, bare or in a complex, may bond to spectators, and not if one of its ligands is their like. Any other bond to one counts as another species, and so as another step. Whether such a layer would form, or last at a process's temperature, isn't tested here.", "the_layer_alone_in_rev-vdW-DF2": {"copies_by_their_bonds": {"Cl to 1 Mo and 1 Si": 6, "Cl to 1 Mo": 2, "Cl to 1 Si": 2}}, "known_errors": ["Against 9 binding energies of H, O and small molecules on Ru, Rh and Ir, derived from measurements, the mean absolute error was 0.33 eV (29% of the mean size) in rev-vdW-DF2, 0.49 (43%) in r²SCAN+rVV10, 0.33 (29%) in optB88-vdW and 0.29 (25%) in RPBE. In rev-vdW-DF2, all of them were too strong. RPBE's error is mostly that of NH₃ and two alkanes, which it binds too weakly or not at all. In rev-vdW-DF2, 7 differences between them of over 0.2 eV (0.61 on average) were 25% off, and 100% had the right sign. So rev-vdW-DF2 missed our pass mark (0.2 eV and 25%, with differences under 50% off and 85% right in sign). Trends between faces are barely tested. No measured case had a halogen, a precursor or a large ligand, or was on Mo or a compound.", "In all 26 whole reactions that were checked against tabulated enthalpies (of metal halides, carbonyls and RuO₄), all four methods put the way from the gaseous precursor to the film too far uphill, by a mean 1.6 to 1.9 eV a molecule (47% to 57% of the mean size). Their spread doesn't show this error, and how it's shared among the steps is unknown.", "That check is of clean faces. Among spectators only two values were checked, water's binding among O on Ru and CO's barrier to burning among O on Rh (with 0.44 of a layer, against the measured 0.5), and the mean absolute error was 0.18 eV (20% of the mean size) in rev-vdW-DF2, 0.33 (37%) in r²SCAN+rVV10, 0.18 (21%) in optB88-vdW and 0.27 (30%) in RPBE. These are too few for a pass.", "A lower arrangement may exist. A fragment that is no step's reactant has seldom had such a start.", "Of 161 random states and tops on covered faces, a search twice as long from another seed found one lower by over 0.1 eV for 29 (18%), by 1.12 eV at most, and only a higher one for 25. It found one for 1 of the 2 that had none.", "In 14 random cases with no spin in the narrower cells, VASP's r²SCAN+rVV10 gave the saddles' heights over their two ends within 0.008 eV of this program's on average (1.0% of their mean size), and 0.04 eV at worst."], "search": "The learned potential PET-MAD relaxed 56 starts, and then 96 changes to the lowest. The starts brought the free molecule down onto the layer or into a hole in it, or took its poses from the clean face, so a lower form may lie behind a barrier. Some were set aside, as a spectator rose out of contact with the slab (1 start). Another learned potential relaxed the lowest again. DFT relaxed 6 of the proposed structures.", "reaction": "MoI4(g) → MoI4*", "its_energy_eV": {"covered": {"rev-vdW-DF2": -1.12, "r²SCAN+rVV10": -1.08, "optB88-vdW": -1.23, "RPBE": 0.6, "range": "1.83 eV, 182% of their mean size (0.15 eV without RPBE)", "signs": "differ, but only by RPBE's"}, "clean": {"rev-vdW-DF2": -4.06, "r²SCAN+rVV10": -3.8, "optB88-vdW": -3.94, "RPBE": -2.04}}, "rise_from_the_clean_face_eV": {"rev-vdW-DF2": 2.94, "r²SCAN+rVV10": 2.72, "optB88-vdW": 2.71, "RPBE": 2.65, "range": "0.29 eV, 11% of their mean size (0.23 eV without RPBE)", "signs": "agree"}, "entrance": "PET-MAD pressed the molecule through the layer onto the slab and lifted it off in several ways, and DFT relaxed only the highest point of the lowest one or two, with the height of its centre held and springs that keep its bonds from stretching far, which can raise it. A point whose layer then moved by over 0.8 Å is passed over, so the easiest way in may be lower. It lay 5.2 Å from the slab, and at -0.26 eV against the free molecule in rev-vdW-DF2. So no clear barrier over the gas was seen, but the potential may hide one further in.", "in_rev-vdW-DF2": {"bonded": "I to 1 Mo; Mo to a spectator's Cl (×2)", "bonded_on_the_clean_face": "Mo to 1 Mo and 1 Si; I to 1 Si (×2); I to 1 Mo (×2)", "bonds_to_the_slab_Å": {"I3–Mo(s)": [2.82]}, "own_bonds_Å": {"Mo1–I2": 2.65, "Mo1–I3": 2.87, "Mo1–I4": 2.64, "Mo1–I5": 2.63}, "bader_charge_e": 0.26, "bader_charges_e": {"Mo1": 1.27, "I2": -0.25, "I3": -0.27, "I4": -0.25, "I5": -0.24}, "work_function_eV": {"the_layer_alone": 5.65, "with_it": 5.68}, "moment_of_the_cell_μB": 1.72, "wavenumbers_cm-1": "23 25 29 44 51 54 62 71 75 97 107 128 199 212 218", "to_the_nearest_spectators_Å": ["Mo1–Cl(l) 2.50", "Mo1–Cl(l) 2.51", "I3–Cl(l) 3.66"], "structure_Å": "Mo1 0.00 0.00 3.69; I2 -2.12 -1.29 4.63; I3 2.18 1.19 2.24; I4 1.77 -1.13 5.28; I5 -0.40 2.25 4.98; Mo(s) 2.07 1.01 -0.58; Cl(l) -1.42 0.71 1.76; Cl(l) 0.40 -1.88 2.07; Cl(l) 4.56 3.96 2.05"}, "notes": ["MoI4* is bound differently on the clean face (Mo to 1 Mo and 1 Si; I to 1 Si (×2); I to 1 Mo (×2)), so the two faces' values are of unlike states."], "doubts": ["Some of these results are doubtful; see the notes after them."], "notes_on_the_results": {"doubts": ["On PET-MAD 28 of 64 starts of MoI4* on the clean face broke up, so it may split as it lands. Its state is only the lowest that stayed whole."]}, "run_times": ["a search for a fragment's layers with the learned potential PET-MAD (92 atoms): 3,029 s on 16 vCPUs (AMD EPYC).", "anneals by molecular dynamics, and relaxations with a learned potential, and not DFT (82 atoms): 42 s on one shared H100.", "relaxations with a learned potential, and not DFT, 2 runs (82 to 87 atoms): 2 s each on one shared H100.", "rev-vdW-DF2 relaxation of a slab in our DFT code, 11 runs (82 to 87 atoms): 70 to 433 s each on 16 vCPUs (AMD EPYC, Intel Xeon).", "rev-vdW-DF2 single point on a slab in our DFT code, with a search for lower electronic states, 7 runs (82 to 87 atoms): 28 to 547 s each on 16 vCPUs (AMD EPYC, Intel Xeon).", "a search for a fragment's poses with the learned potential PET-MAD (77 atoms): 447 s on 16 vCPUs (AMD EPYC).", "a search for a fragment's poses among spectators with the learned potential PET-MAD (87 atoms): 1,898 s on 16 vCPUs (Intel Xeon).", "r²SCAN+rVV10 single point on a slab in our DFT code, with a search for lower electronic states, 4 runs (82 to 87 atoms): 188 to 549 s each on 16 vCPUs (AMD EPYC).", "optB88-vdW single point on a slab in our DFT code, with a search for lower electronic states, 4 runs (82 to 87 atoms): 77 to 1,176 s each on 16 vCPUs (AMD EPYC, Intel Xeon).", "RPBE single point on a slab in our DFT code, with a search for lower electronic states, 4 runs (82 to 87 atoms): 40 to 780 s each on 16 vCPUs (AMD EPYC, Intel Xeon).", "rev-vdW-DF2 force constants of an adsorbate by finite differences in our DFT code (87 atoms): 780 s on 16 vCPUs (AMD EPYC).", "rev-vdW-DF2 relaxation with a molecule's height held in our DFT code, with the learned potential PET-MAD choosing the steps, 2 runs (87 atoms): 333 to 338 s each on 16 vCPUs (AMD EPYC)."]}